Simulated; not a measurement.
{"series": "On fluorinated monoclinic HfO₂(-111), with 18.3 F per nm², a reagent hands one Cl to one Hf atom that has 2 already, and leaves with one of the surface's halogen atoms", "what_changes": "the reagent", "about": "These values are gathered from the members' own records, and the series may have further members that aren't given here. A pair of members is compared in the methods that have both. The methods disagree on it if two put it in opposite orders, each by more than any stated margin, and it's otherwise too close to tell if one is within that margin. Signs are counted likewise. A percentage is null where the mean size is within the margin. Agreement between methods doesn't show that they're right.", "quantities": [{"quantity": "the barrier from the lowest earlier minimum on the surface to the saddle, in eV", "methods_and_checks": ["A model of a step in thermal atomic layer etching. Materials and reagents are varied systematically, so this pair needn't be a known or workable etch. A star marks what is bound to the surface. Each gas is the one written molecule, though some would condense or form dimers, as those of Al and Ga do strongly. Plane-wave PAW DFT on slabs in the DFT code, with no zero-point terms. A learned potential proposed the structures, r²SCAN+rVV10 converged them, and any other method is a single point on those. This sort missed our check against the temperatures at which chlorosilanes begin to exchange Cl for F on fluoride powders, which tests only an order. Over 14 cases, the path's highest point over the free reagent in r²SCAN+rVV10 put 16 of 22 like pairs (73%) in the measured order, where the mark was 75% and chance gives 50%. No other reagent or sort of surface was tested. Si(CH₃)₄, which doesn't react, lay above SiCl₄ on 5 of the 5 fluorides that have both values, where the mark was 5 of 6. No single step's measured barrier was found. RPBE has no dispersion term, so can put a state that dispersion binds, as it does a large adsorbed molecule, far too high. The methods' agreement is therefore also counted without it. A search with twice the effort and another seed led DFT to a highest saddle or a product over 0.1 eV lower in 8 of 28 repeated cases (by up to 1.19 eV), and to another sort of outcome in 3. On bare oxides alone, it found a lower one in 4 of 7. "], "members": [{"member": "AlCl(CH₃)₂", "note": "F* + AlCl(CH₃)₂ → Cl* + AlF(CH₃)₂. Al goes to a bridging F of the same Hf atom. The forms with several ligands are from one search alone. Before this step the metal atom has already moved 2.8 Å from its site. A path with no barrier was found."}, {"member": "BCl₃", "note": "F* + BCl₃ → Cl* + BFCl₂. B goes to a bridging F of the same Hf atom. The B–F bond is already made at the path's start, so its saddle is only a later part's, and an earlier one may lie higher. The path starts after a move of one of the surface's F, whose barrier is unknown. In r²SCAN+rVV10 this path's own products lie 0.3 eV above the saddle. The forms with several ligands are from one search alone. Before this step the metal atom has already moved 2.8 Å from its site. Its own record lists a doubt.", "r²SCAN+rVV10": 0.2, "HSE06-D3(BJ)": 0.2, "rev-vdW-DF2": 0.14, "RPBE": -0.17, "ωB97M-V": 0.22}, {"member": "SiCl₄", "note": "F* + SiCl₄ → Cl* + SiFCl₃. Si goes to a bridging F of the same Hf atom. The Si–F bond forms before the path's start. A rough scan in DFT found no higher saddle on the way into that adduct. The path starts after a move of one of the surface's F, whose barrier is unknown. No path was converged up to one of its minima, so a higher saddle may lie there. The forms with several ligands are from one search alone. Before this step the metal atom has already moved 2.8 Å from its site. Its own record lists a doubt. It counts from the gas bound at another site.", "r²SCAN+rVV10": 1.08, "HSE06-D3(BJ)": 1.09, "rev-vdW-DF2": 1.0, "RPBE": 1.03, "ωB97M-V": 1.16}, {"member": "TiCl₄", "note": "F* + TiCl₄ → Cl* + TiFCl₃. Ti goes to a bridging F of the same Hf atom. In r²SCAN+rVV10 this path's own products lie 0.2 eV above the saddle. No path was converged up to one of its minima, so a higher saddle may lie there. The forms with several ligands are from one search alone. Before this step the metal atom has already moved 2.8 Å from its site. Its own record lists a doubt. It counts from the gas bound at another site. ", "r²SCAN+rVV10": 1.16, "HSE06-D3(BJ)": 1.11, "rev-vdW-DF2": 0.97, "RPBE": 0.49, "ωB97M-V": 1.21}], "agreement": {"margin": 0.03, "all methods but RPBE": {"on_each_member's_sign": {"agree": 3, "disagree": 0}, "on_each_pair's_order": {"agree": 2, "disagree": 0, "too_close_to_tell": 1}}, "all methods": {"on_each_member's_sign": {"agree": 2, "disagree": 1}, "on_each_pair's_order": {"agree": 2, "disagree": 1}}, "HSE06-D3(BJ) against r²SCAN+rVV10": {"on_each_member's_sign": {"agree": 3, "disagree": 0}, "on_each_pair's_order": {"agree": 2, "disagree": 0, "too_close_to_tell": 1}, "mean_difference": -0.0133, "mean_absolute_difference_as_percent_of_the_mean_size": 2.5, "mean_absolute_difference_in_changes_between_members_as_percent_of_their_mean_size": 6.2}, "rev-vdW-DF2 against r²SCAN+rVV10": {"on_each_member's_sign": {"agree": 3, "disagree": 0}, "on_each_pair's_order": {"agree": 2, "disagree": 0, "too_close_to_tell": 1}, "mean_difference": -0.11, "mean_absolute_difference_as_percent_of_the_mean_size": 13.5, "mean_absolute_difference_in_changes_between_members_as_percent_of_their_mean_size": 13.5}, "ωB97M-V against r²SCAN+rVV10": {"on_each_member's_sign": {"agree": 3, "disagree": 0}, "on_each_pair's_order": {"agree": 3, "disagree": 0}, "mean_difference": 0.05, "mean_absolute_difference_as_percent_of_the_mean_size": 6.1, "mean_absolute_difference_in_changes_between_members_as_percent_of_their_mean_size": 6.2}, "RPBE against r²SCAN+rVV10": {"on_each_member's_sign": {"agree": 2, "disagree": 1}, "on_each_pair's_order": {"agree": 2, "disagree": 1}, "mean_difference": -0.363, "mean_absolute_difference_as_percent_of_the_mean_size": 44.7, "mean_absolute_difference_in_changes_between_members_as_percent_of_their_mean_size": 64.6}}}, {"quantity": "the saddle's energy from the gas, in eV", "methods_and_checks": ["A model of a step in thermal atomic layer etching. Materials and reagents are varied systematically, so this pair needn't be a known or workable etch. A star marks what is bound to the surface. Each gas is the one written molecule, though some would condense or form dimers, as those of Al and Ga do strongly. Plane-wave PAW DFT on slabs in the DFT code, with no zero-point terms. A learned potential proposed the structures, r²SCAN+rVV10 converged them, and any other method is a single point on those. This sort missed our check against the temperatures at which chlorosilanes begin to exchange Cl for F on fluoride powders, which tests only an order. Over 14 cases, the path's highest point over the free reagent in r²SCAN+rVV10 put 16 of 22 like pairs (73%) in the measured order, where the mark was 75% and chance gives 50%. No other reagent or sort of surface was tested. Si(CH₃)₄, which doesn't react, lay above SiCl₄ on 5 of the 5 fluorides that have both values, where the mark was 5 of 6. No single step's measured barrier was found. RPBE has no dispersion term, so can put a state that dispersion binds, as it does a large adsorbed molecule, far too high. The methods' agreement is therefore also counted without it. A search with twice the effort and another seed led DFT to a highest saddle or a product over 0.1 eV lower in 8 of 28 repeated cases (by up to 1.19 eV), and to another sort of outcome in 3. On bare oxides alone, it found a lower one in 4 of 7. "], "members": [{"member": "AlCl(CH₃)₂", "note": "F* + AlCl(CH₃)₂ → Cl* + AlF(CH₃)₂. Al goes to a bridging F of the same Hf atom. The forms with several ligands are from one search alone. Before this step the metal atom has already moved 2.8 Å from its site. A path with no barrier was found."}, {"member": "BCl₃", "note": "F* + BCl₃ → Cl* + BFCl₂. B goes to a bridging F of the same Hf atom. The B–F bond is already made at the path's start, so its saddle is only a later part's, and an earlier one may lie higher. The path starts after a move of one of the surface's F, whose barrier is unknown. In r²SCAN+rVV10 this path's own products lie 0.3 eV above the saddle. The forms with several ligands are from one search alone. Before this step the metal atom has already moved 2.8 Å from its site. Its own record lists a doubt.", "r²SCAN+rVV10": -0.59, "HSE06-D3(BJ)": -0.48, "rev-vdW-DF2": -0.32, "RPBE": 0.97, "ωB97M-V": -0.75}, {"member": "SiCl₄", "note": "F* + SiCl₄ → Cl* + SiFCl₃. Si goes to a bridging F of the same Hf atom. The Si–F bond forms before the path's start. A rough scan in DFT found no higher saddle on the way into that adduct. The path starts after a move of one of the surface's F, whose barrier is unknown. No path was converged up to one of its minima, so a higher saddle may lie there. The forms with several ligands are from one search alone. Before this step the metal atom has already moved 2.8 Å from its site. Its own record lists a doubt.", "r²SCAN+rVV10": 0.47, "HSE06-D3(BJ)": 0.44, "rev-vdW-DF2": 0.63, "RPBE": 1.84, "ωB97M-V": 0.45}, {"member": "TiCl₄", "note": "F* + TiCl₄ → Cl* + TiFCl₃. Ti goes to a bridging F of the same Hf atom. In r²SCAN+rVV10 this path's own products lie 0.2 eV above the saddle. No path was converged up to one of its minima, so a higher saddle may lie there. The forms with several ligands are from one search alone. Before this step the metal atom has already moved 2.8 Å from its site. Its own record lists a doubt. ", "r²SCAN+rVV10": 0.03, "HSE06-D3(BJ)": -0.07, "rev-vdW-DF2": 0.26, "RPBE": 1.46, "ωB97M-V": -0.05}], "agreement": {"margin": 0.03, "all methods but RPBE": {"on_each_member's_sign": {"agree": 2, "disagree": 1}, "on_each_pair's_order": {"agree": 3, "disagree": 0}}, "all methods": {"on_each_member's_sign": {"agree": 1, "disagree": 2}, "on_each_pair's_order": {"agree": 3, "disagree": 0}}, "HSE06-D3(BJ) against r²SCAN+rVV10": {"on_each_member's_sign": {"agree": 2, "disagree": 0, "too_close_to_tell": 1}, "on_each_pair's_order": {"agree": 3, "disagree": 0}, "mean_difference": -0.00667, "mean_absolute_difference_as_percent_of_the_mean_size": 22.0, "mean_absolute_difference_in_changes_between_members_as_percent_of_their_mean_size": 19.8}, "rev-vdW-DF2 against r²SCAN+rVV10": {"on_each_member's_sign": {"agree": 2, "disagree": 0, "too_close_to_tell": 1}, "on_each_pair's_order": {"agree": 3, "disagree": 0}, "mean_difference": 0.22, "mean_absolute_difference_as_percent_of_the_mean_size": 60.6, "mean_absolute_difference_in_changes_between_members_as_percent_of_their_mean_size": 10.4}, "ωB97M-V against r²SCAN+rVV10": {"on_each_member's_sign": {"agree": 2, "disagree": 0, "too_close_to_tell": 1}, "on_each_pair's_order": {"agree": 3, "disagree": 0}, "mean_difference": -0.0867, "mean_absolute_difference_as_percent_of_the_mean_size": 23.9, "mean_absolute_difference_in_changes_between_members_as_percent_of_their_mean_size": 13.2}, "RPBE against r²SCAN+rVV10": {"on_each_member's_sign": {"agree": 1, "disagree": 1, "too_close_to_tell": 1}, "on_each_pair's_order": {"agree": 3, "disagree": 0}, "mean_difference": 1.45, "mean_absolute_difference_as_percent_of_the_mean_size": 400.0, "mean_absolute_difference_in_changes_between_members_as_percent_of_their_mean_size": 17.9}}}, {"quantity": "the adsorption energy, in eV", "methods_and_checks": ["A model of a step in thermal atomic layer etching. Materials and reagents are varied systematically, so this pair needn't be a known or workable etch. A star marks what is bound to the surface. Each gas is the one written molecule, though some would condense or form dimers, as those of Al and Ga do strongly. Plane-wave PAW DFT on slabs in the DFT code, with no zero-point terms. A learned potential proposed the structures, r²SCAN+rVV10 converged them, and any other method is a single point on those. This sort missed our check against the temperatures at which chlorosilanes begin to exchange Cl for F on fluoride powders, which tests only an order. Over 14 cases, the path's highest point over the free reagent in r²SCAN+rVV10 put 16 of 22 like pairs (73%) in the measured order, where the mark was 75% and chance gives 50%. No other reagent or sort of surface was tested. Si(CH₃)₄, which doesn't react, lay above SiCl₄ on 5 of the 5 fluorides that have both values, where the mark was 5 of 6. No single step's measured barrier was found. RPBE has no dispersion term, so can put a state that dispersion binds, as it does a large adsorbed molecule, far too high. The methods' agreement is therefore also counted without it. A search with twice the effort and another seed led DFT to a highest saddle or a product over 0.1 eV lower in 8 of 28 repeated cases (by up to 1.19 eV), and to another sort of outcome in 3. On bare oxides alone, it found a lower one in 4 of 7. "], "members": [{"member": "AlCl(CH₃)₂", "note": "F* + AlCl(CH₃)₂ → Cl* + AlF(CH₃)₂. The gas is bound as an adduct, by its Al to the surface's F. The forms with several ligands are from one search alone. Before this step the metal atom has already moved 2.8 Å from its site. Its own record lists a doubt.", "r²SCAN+rVV10": -1.34, "HSE06-D3(BJ)": -1.39, "rev-vdW-DF2": -1.16, "RPBE": -0.33, "ωB97M-V": -1.32}, {"member": "BCl₃", "note": "F* + BCl₃ → Cl* + BFCl₂. The gas is bound as an adduct, by its B to the surface's F. The forms with several ligands are from one search alone. Before this step the metal atom has already moved 2.8 Å from its site. Its own record lists a doubt.", "r²SCAN+rVV10": -0.8, "HSE06-D3(BJ)": -0.69, "rev-vdW-DF2": -0.47, "RPBE": 1.14, "ωB97M-V": -0.97}, {"member": "SiCl₄", "note": "F* + SiCl₄ → Cl* + SiFCl₃. The forms with several ligands are from one search alone. Before this step the metal atom has already moved 2.8 Å from its site. Its own record lists a doubt.", "r²SCAN+rVV10": -0.61, "HSE06-D3(BJ)": -0.65, "rev-vdW-DF2": -0.37, "RPBE": 0.82, "ωB97M-V": -0.71}, {"member": "TiCl₄", "note": "F* + TiCl₄ → Cl* + TiFCl₃. The gas is bound as an adduct, by its Ti to the surface's F. A ligand has all but passed to the surface. The forms with several ligands are from one search alone. Before this step the metal atom has already moved 2.8 Å from its site. Its own record lists a doubt.", "r²SCAN+rVV10": -1.13, "HSE06-D3(BJ)": -1.19, "rev-vdW-DF2": -0.71, "RPBE": 0.97, "ωB97M-V": -1.27}], "agreement": {"margin": 0.03, "all methods but RPBE": {"on_each_member's_sign": {"agree": 4, "disagree": 0}, "on_each_pair's_order": {"agree": 6, "disagree": 0}}, "all methods": {"on_each_member's_sign": {"agree": 1, "disagree": 3}, "on_each_pair's_order": {"agree": 4, "disagree": 2}}, "HSE06-D3(BJ) against r²SCAN+rVV10": {"on_each_member's_sign": {"agree": 4, "disagree": 0}, "on_each_pair's_order": {"agree": 6, "disagree": 0}, "mean_difference": -0.01, "mean_absolute_difference_as_percent_of_the_mean_size": 6.7, "mean_absolute_difference_in_changes_between_members_as_percent_of_their_mean_size": 20.6}, "rev-vdW-DF2 against r²SCAN+rVV10": {"on_each_member's_sign": {"agree": 4, "disagree": 0}, "on_each_pair's_order": {"agree": 6, "disagree": 0}, "mean_difference": 0.293, "mean_absolute_difference_as_percent_of_the_mean_size": 30.2, "mean_absolute_difference_in_changes_between_members_as_percent_of_their_mean_size": 32.1}, "ωB97M-V against r²SCAN+rVV10": {"on_each_member's_sign": {"agree": 4, "disagree": 0}, "on_each_pair's_order": {"agree": 6, "disagree": 0}, "mean_difference": -0.0975, "mean_absolute_difference_as_percent_of_the_mean_size": 11.1, "mean_absolute_difference_in_changes_between_members_as_percent_of_their_mean_size": 24.2}, "RPBE against r²SCAN+rVV10": {"on_each_member's_sign": {"agree": 1, "disagree": 3}, "on_each_pair's_order": {"agree": 4, "disagree": 2}, "mean_difference": 1.62, "mean_absolute_difference_as_percent_of_the_mean_size": 167.0, "mean_absolute_difference_in_changes_between_members_as_percent_of_their_mean_size": 150.0}}}, {"quantity": "the reaction energy, in eV", "methods_and_checks": ["A model of a step in thermal atomic layer etching. Materials and reagents are varied systematically, so this pair needn't be a known or workable etch. A star marks what is bound to the surface. Each gas is the one written molecule, though some would condense or form dimers, as those of Al and Ga do strongly. Plane-wave PAW DFT on slabs in the DFT code, with no zero-point terms. A learned potential proposed the structures, r²SCAN+rVV10 converged them, and any other method is a single point on those. This sort missed our check against the temperatures at which chlorosilanes begin to exchange Cl for F on fluoride powders, which tests only an order. Over 14 cases, the path's highest point over the free reagent in r²SCAN+rVV10 put 16 of 22 like pairs (73%) in the measured order, where the mark was 75% and chance gives 50%. No other reagent or sort of surface was tested. Si(CH₃)₄, which doesn't react, lay above SiCl₄ on 5 of the 5 fluorides that have both values, where the mark was 5 of 6. No single step's measured barrier was found. RPBE has no dispersion term, so can put a state that dispersion binds, as it does a large adsorbed molecule, far too high. The methods' agreement is therefore also counted without it. A search with twice the effort and another seed led DFT to a highest saddle or a product over 0.1 eV lower in 8 of 28 repeated cases (by up to 1.19 eV), and to another sort of outcome in 3. On bare oxides alone, it found a lower one in 4 of 7. "], "members": [{"member": "AlCl(CH₃)₂", "note": "F* + AlCl(CH₃)₂ → Cl* + AlF(CH₃)₂. The forms with several ligands are from one search alone. Before this step the metal atom has already moved 2.8 Å from its site. Its own record lists a doubt.", "r²SCAN+rVV10": -0.04, "HSE06-D3(BJ)": -0.11, "rev-vdW-DF2": -0.08, "RPBE": 0.09, "ωB97M-V": -0.06}, {"member": "BCl₃", "note": "F* + BCl₃ → Cl* + BFCl₂. The forms with several ligands are from one search alone. Before this step the metal atom has already moved 2.8 Å from its site. The surface after is in the lowest form that was found with the ligand on that atom, and not the path's own. Its own record lists a doubt.", "r²SCAN+rVV10": -0.42, "rev-vdW-DF2": -0.39, "RPBE": -0.23, "HSE06-D3(BJ)": -0.5, "ωB97M-V": -0.46}, {"member": "SiCl₄", "note": "F* + SiCl₄ → Cl* + SiFCl₃. The forms with several ligands are from one search alone. Before this step the metal atom has already moved 2.8 Å from its site. The surface after is in the lowest form that was found with the ligand on that atom, and not the path's own. Its own record lists a doubt.", "r²SCAN+rVV10": -0.36, "rev-vdW-DF2": -0.31, "RPBE": -0.15, "HSE06-D3(BJ)": -0.39, "ωB97M-V": -0.36}, {"member": "TiCl₄", "note": "F* + TiCl₄ → Cl* + TiFCl₃. The forms with several ligands are from one search alone. Before this step the metal atom has already moved 2.8 Å from its site. The surface after is in the lowest form that was found with the ligand on that atom, and not the path's own. Its own record lists a doubt.", "r²SCAN+rVV10": -0.03, "rev-vdW-DF2": -0.04, "RPBE": 0.06, "HSE06-D3(BJ)": -0.1, "ωB97M-V": -0.08}], "agreement": {"margin": 0.03, "all methods but RPBE": {"on_each_member's_sign": {"agree": 3, "disagree": 0, "too_close_to_tell": 1}, "on_each_pair's_order": {"agree": 5, "disagree": 0, "too_close_to_tell": 1}}, "all methods": {"on_each_member's_sign": {"agree": 2, "disagree": 2}, "on_each_pair's_order": {"agree": 5, "disagree": 0, "too_close_to_tell": 1}}, "HSE06-D3(BJ) against r²SCAN+rVV10": {"on_each_member's_sign": {"agree": 3, "disagree": 0, "too_close_to_tell": 1}, "on_each_pair's_order": {"agree": 5, "disagree": 0, "too_close_to_tell": 1}, "mean_difference": -0.0625, "mean_absolute_difference_as_percent_of_the_mean_size": 29.4, "mean_absolute_difference_in_changes_between_members_as_percent_of_their_mean_size": 10.1}, "rev-vdW-DF2 against r²SCAN+rVV10": {"on_each_member's_sign": {"agree": 3, "disagree": 0, "too_close_to_tell": 1}, "on_each_pair's_order": {"agree": 5, "disagree": 0, "too_close_to_tell": 1}, "mean_difference": 0.0075, "mean_absolute_difference_as_percent_of_the_mean_size": 15.3, "mean_absolute_difference_in_changes_between_members_as_percent_of_their_mean_size": 20.8}, "ωB97M-V against r²SCAN+rVV10": {"on_each_member's_sign": {"agree": 3, "disagree": 0, "too_close_to_tell": 1}, "on_each_pair's_order": {"agree": 5, "disagree": 0, "too_close_to_tell": 1}, "mean_difference": -0.0275, "mean_absolute_difference_as_percent_of_the_mean_size": 12.9, "mean_absolute_difference_in_changes_between_members_as_percent_of_their_mean_size": 11.4}, "RPBE against r²SCAN+rVV10": {"on_each_member's_sign": {"agree": 2, "disagree": 1, "too_close_to_tell": 1}, "on_each_pair's_order": {"agree": 5, "disagree": 0, "too_close_to_tell": 1}, "mean_difference": 0.155, "mean_absolute_difference_as_percent_of_the_mean_size": 72.9, "mean_absolute_difference_in_changes_between_members_as_percent_of_their_mean_size": 28.2}}}]}